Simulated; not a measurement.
{"formula": "CuZn15", "space_group": "P-6m2", "property": "relaxed structure and formation energy", "method": {"name": "r²SCAN", "program": "dft", "known_error": "On alloys and other crystals with few anions or none in our tests, it missed measured formation enthalpies by 0.05 eV per atom and volumes by 1.5% on average. Its competing phases and elements may have used any of our builds. Put on one zero, their energies agreed within 0.13 meV per atom in nine of ten, but about one magnetic run in fifty ended in another state."}, "notes": ["The hull is built from a list of measured and predicted phases of these elements, in the same method. Most of those were relaxed by a learned potential and then loosely by DFT, which in a few left the potential's cell as it was.", "In our tests the cohesive energies of 22 transition metals missed by 0.4 eV per atom on average, and a compound carries its elements' errors in proportion.", "The states at the Fermi level are averaged over about 0.1 eV.", "A label such as Zn1 counts that element's sites, in the structure's order.", "The formation energy is relative to fcc Cu and hcp Zn.", "Our list of phases has no other structure of this formula, so none was compared."], "structure": {"cell": {"a": 5.416, "c": 8.68}, "sites": [["Cu", "1a", 0, 0, 0], ["Zn", "1b", 0, 0, 0.5], ["Zn", "2h", "1/3", "2/3", 0.2515], ["Zn", "3j", 0.4992, 0.5008, 0], ["Zn", "3k", 0.501, 0.499, 0.5], ["Zn", "6n", 0.8349, 0.1651, 0.2459]], "relaxed_in": "r²SCAN", "before_relaxation": {"source": "a calculated one from the Alexandria database", "space_group": "P-6m2", "cell": {"a": 5.368, "c": 9.443}, "sites": [["Cu", "1a", 0, 0, 0], ["Zn", "1b", 0, 0, 0.5], ["Zn", "2h", "1/3", "2/3", 0.2533], ["Zn", "3j", 0.4989, 0.5011, 0], ["Zn", "3k", 0.5012, 0.4988, 0.5], ["Zn", "6n", 0.8343, 0.1657, 0.2428]]}}, "values": {"formation_energy_eV_per_atom": -0.018, "energy_above_hull_meV_per_atom": 6, "cohesive_energy_eV_per_atom": 1.64, "band_gap_eV": 0.0, "states_at_fermi_level_per_eV_per_atom": 0.18, "unenhanced_sommerfeld_coefficient_mJ_per_K2_per_mol_of_atoms": 0.42, "density_g_per_cm3": 7.86, "volume_Å3_per_atom": 13.78, "magnetic_order": "none", "dimensions_of_bonding": 3, "is_polar": false, "nearest_neighbours_Å": {"Cu–Zn": 2.64, "Zn–Zn": 2.65}, "neighbours": {"Cu": "12 Zn (6 at 2.64 and 6 at 2.71 Å) [anticuboctahedron]", "Zn1": "12 Zn (6 at 2.69 and 6 at 2.71 Å) [anticuboctahedron]", "Zn2": "12 Zn (3 at 2.67, 3 at 2.68 and 6 at 2.71 Å) [anticuboctahedron]", "Zn3": "10 Zn at 2.65 to 2.72 Å and 2 Cu at 2.71 Å [anticuboctahedron]", "Zn4": "12 Zn at 2.67 to 2.73 Å [anticuboctahedron]", "Zn5": "1 Cu at 2.64 Å and 11 Zn at 2.65 to 2.73 Å [anticuboctahedron]"}, "lowest_mixture_of_other_formulas": [{"formula": "CuZn7", "space_group": "P-6m2", "share_of_atoms": 0.5, "formation_energy_eV_per_atom": -0.048, "structure_is_from": "Alexandria"}, {"formula": "Zn", "share_of_atoms": 0.5}], "energy_above_that_mixture_meV_per_atom": 6}, "notes_on_the_results": {"notes": ["DFT reaches this structure both by itself and after a learned potential has taken the relaxation's first steps. No distortion of lower symmetry was looked for, except any that an order of spins or orbitals brings, so the crystal may be unstable against one.", "No lower state came from starting with parallel spins."]}, "run_times": {"relaxation_and_ground_state": ["The learned potential PET-MAD, first guess at the structure, which DFT may not use (16 atoms): 11 s on 4 vCPUs (AMD EPYC).", "r²SCAN single point, 5 runs (16 atoms): from 15 s (48 k-points, spin-polarised) to 34 s (196 k-points, spin-polarised, light settings) on 4 vCPUs (AMD EPYC), summing to 2.0 min.", "r²SCAN single point (16 atoms, 1,152 k-points): 19 s on 16 vCPUs (AMD EPYC).", "r²SCAN relaxation, 2 runs (16 atoms): 17 s (196 k-points, 9 steps) and 20 s (245 k-points, 11 steps) on 16 vCPUs (AMD EPYC).", "r²SCAN relaxation (16 atoms, 75 k-points, 5 steps): 18 s on 4 vCPUs (AMD EPYC).", "r²SCAN single point with band energies (16 atoms, 320 k-points, bands at 95 k-points): 17 s on 16 vCPUs (AMD EPYC).", "Together these used 29 vCPU-minutes."]}}